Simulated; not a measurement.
{"subject": "BAs with Te on 3.12% of the As sites (1.1×10²¹ cm⁻³)", "series": ["Dopants on 3.12% of the As sites of BAs (1.1×10²¹ cm⁻³)", "Te on As in BAs"], "host": {"name": "BAs", "space_group": "F-43m", "conventional_vectors_ang": {"a": [4.784, 0.0, 0.0], "b": [0.0, 4.784, 0.0], "c": [0.0, 0.0, 4.784]}, "about": "Its lattice was relaxed beforehand in our DFT code, with r²SCAN.", "conduction_edge_at": "0.80 of the way from Γ to X", "valence_edge_at": "Γ"}, "cell": {"about": "One neutral dopant in a periodic cell with the undoped lattice, so the dopants form an ordered array, all of them substitutional, with no pairs, clusters or compensating defects. It doesn't show whether so much can be dissolved, or how much of it would be active in a real sample. In particular, one neutral dopant can't form a negative DX centre by taking another's electron.", "formula": "B32As31Te", "nearest_dopants_apart_ang": 9.6, "vectors_ang": [[9.569, 0.0, 0.0], [0.0, 9.569, 0.0], [0.0, 0.0, 9.569]]}, "structure": {"method": "r²SCAN in VASP 6.6.1 (our patched build), on a k-mesh of 3×3×3, through Γ, with our own optimiser. PBEsol first relaxed 6 starts with no symmetry in a cell of 64 atoms: the dopant on its site, with its neighbours moved out or in, with a bond broken in either of two ways, and shaken. r²SCAN then relaxed the lowest few there, each with the symmetry that it nearly had, and the best once more with no symmetry and a bond stretched. A form with less symmetry is taken only if it's lower by about 0.03 eV. In r²SCAN, a dopant whose valence differs from the replaced atom's began with a moment, and unless one is given lost it, or was lower without it. A hybrid's own relaxation, which wasn't run, might trap a carrier that this leaves free.", "site": "As site, beside 4 B", "point_group": "-43m", "keeps_the_site's_symmetry": true, "dopant's_move_ang": 0.0, "bonds_ang": ["B 2.220", "B 2.220", "B 2.220", "B 2.220"], "the_replaced_atom's_bonds_ang": ["B 2.072", "B 2.072", "B 2.072", "B 2.072"], "atoms_near_the_dopant_ang": ["Te 0.000 0.000 0.000", "B 1.282 -1.282 1.282", "B 1.282 1.282 -1.282", "B -1.282 -1.282 -1.282", "B -1.282 1.282 1.282", "As 0.003 2.417 2.417", "As -0.003 2.417 -2.417", "As -0.003 -2.417 2.417", "As 0.003 -2.417 -2.417", "As 2.417 0.003 2.417", "As 2.417 -0.003 -2.417", "As 2.417 2.417 0.003", "As 2.417 -2.417 -0.003", "As -2.417 -0.003 2.417", "As -2.417 0.003 -2.417", "As -2.417 2.417 -0.003", "As -2.417 -2.417 0.003", "B 1.195 -1.195 -3.592", "B 1.195 1.195 3.592", "B 1.195 3.592 1.195", "B 1.195 -3.592 -1.195", "B 3.592 -1.195 -1.195", "B 3.592 1.195 1.195", "B -3.592 -1.195 1.195", "B -3.592 1.195 -1.195", "B -1.195 -1.195 3.592", "B -1.195 1.195 -3.592", "B -1.195 3.592 -1.195", "B -1.195 -3.592 1.195"]}, "lattice_strain": {"method": "r²SCAN in VASP 6.6.1 (our patched build): the doped cell's stress, less the undoped cell's and corrected for the plane waves' cutoff and the forces left on its atoms, over the host's stiffness. This is the strain that would free the cell, to first order, averaged over the dopant's orientations. It includes the free carriers' own effect. The bands below are at the undoped lattice, and the gap's further change is the undoped host's under this strain, in r²SCAN.", "known_error": "Against measured lattices, for 17 dopants in Si, Ge, diamond, GaAs, GaSb and two oxides, the median error in the strain over the dopants' density was 0.25 Å³, or 9%, with every sign right, which passed our check. In those oxides, Nb's in SrTiO₃ was 1% too large, and Sn's in In₂O₃ 37% too small. It has no layered host.", "mean_linear_strain_percent": 0.319, "linear_strain_over_the_dopants'_density_ang3": 2.8, "gap's_further_change_eV": 0.01}, "bands": {"method": "Each method is a self-consistent run in VASP 6.6.1 (our patched build) on the structure above, with a Gaussian smearing of 0.08 eV and no spin–orbit coupling. Our own script unfolds its orbitals by projecting them on the host's Bloch states. A doped cell's band edge is where most of the weight of the host's edge state has gone, so the dopant's own states may lie in the gap beyond it. Where the dopant splits degenerate states, an edge or valley is the mean of those that fold onto one k-point of the cell. Changes are from the same cell with no dopant, and an edge's own shift is against the mean potential at the cores of the host's atoms beyond the dopant's neighbours. A share on an atom is that of the weight within all the atoms' spheres. Carriers count as free where over half of their orbital (or 35%, if that gives a whole number of them) lies on the host's few states nearest the edge, or nearly all on its nearest dozen, and the edge itself holds some. Two filled orbitals that share one such state evenly count as one. The plane waves reach 330 eV, with the PAW files As_GW, B_GW and Te_GW. The undoped host's Fermi surface for that many carriers comes from fine k-meshes of its primitive cell, in the same method, at 0 K, and gives the rigid bands' values. The unfolded band's shift and slope at 4 pairs of k-points then give the values with the dopant, and those with the same carriers in a uniform background in its place. Those points lie away from the array's Bragg planes, on HSE06's surface for the nearest of 0.5, 1, 2 or 3 carriers in the cell. An ordered array also slows an orbital just by mixing in the host's states that it folds nearby, as a random alloy wouldn't. So the slope is divided by that which the same mixture of up to 14 of the nearest would have in the rigid bands. The Fermi level and the edges keep the array's repulsion between those states, except among nearly level ones, whose mean is taken. The optical mass is ne²/ε₀ωp², with ωp unscreened, so a measured plasma edge lies lower by about √ε∞. It has no enhancement by phonons. None of these functionals has the carriers' dynamical screening, which narrows a real doped crystal's gap, and only the hybrid has part of their exchange. The array folds host states near the conduction edge onto each other, and the dopant's self-consistent potential mixes them. The scattering potential is the root-mean-square matrix element between those that first become nearly level, about 0.01 eV from the edge and 0.66 Å⁻¹ apart, times the cell's volume. Where a second band is nearly level at the same wavevector, the mean includes the element with it too, which may be zero by symmetry. In the Born approximation the rate of scattering between them goes as its square. It isn't a mobility, and says nothing of scattering between other states. It's left out where the dopant mixes them strongly with further levels.", "known_error": "The masses missed our check against measured plasma energies: for 10 pairs of host and dopant, HSE06's median error was 32%, and the meta-GGAs' 19 to 34%. In HSE06, Mo in In₂O₃ got no mass, and counts as a miss. P in Ge was within 1%, Sn in In₂O₃ about 10% too light, C in GaAs 45% too heavy, and Nb in SrTiO₃ 65% too light. Two labs' masses for Al in ZnO themselves differ by a factor of 1.8. The rise of the absorption edge, or of the Fermi level over the valence edge, missed our check: for 10 donors in oxides and GaN, HSE06's was always above the measured one, by a median of 0.24 eV, or 82%, and the meta-GGAs' by 0.23 to 0.29 eV. It had the right order in 39 of the 41 pairs of one lab's samples that differ by over 0.05 eV. The gap's narrowing by carriers missed our check: for Si in β-Ga₂O₃ and Zn in GaAs, HSE06 gave only about 12% of that inferred from measurements, and the meta-GGAs about 5%. In our tests on F in ZnO and Al in Si, a cutoff of 620 eV with finer grids moved the meta-GGAs' change of gap, Fermi level and mass by at most 1%. For Al in 54 atoms of Si, a finer k-mesh moved HSE06's by 3%, 1% and under 1%. The array's shape matters. For 147 dopants in two shapes of cell, scaled to one concentration, r²SCAN's change of gap differed by a median of 0.012 eV (28% of it), and for one in ten by over 0.04 eV, or more than its own size. Between two shapes of cell, for 120 donors and acceptors in r²SCAN, the dopant's effect on the Fermi level differed by a median of 0.006 eV (2% of its depth), and for one in ten by over 0.04 eV (9%). Its effect on the mass differed by under 4% of the mass for nine in ten.", "HSE06, a screened hybrid": {"k_mesh": "2×2×2, shifted off Γ", "spin": "It was run without spin.", "outcome": "Each dopant gives 1 free electron to the host's conduction band, or 1.1×10²¹ cm⁻³.", "undoped_gap_eV": 1.82, "gap_change_eV": -0.062, "conduction_edge": {"shift_eV": -0.113, "weight_kept_percent": 99, "on_the_dopant_percent": 6.7, "split_between": [{"shift_eV": -0.127, "weight_percent": 84}, {"shift_eV": -0.035, "weight_percent": 15}]}, "valence_edge": {"shift_eV": -0.051, "weight_kept_percent": 100, "on_the_dopant_percent": 2.1}, "free_electrons": {"with_the_dopant": {"fermi_level_above_the_conduction_edge_eV": 0.301, "fermi_level_above_the_valence_edge_eV": 2.059, "optical_mass_in_electron_masses": 0.368, "unscreened_plasma_energy_eV": 2.07}, "undoped_in_a_uniform_background": {"gap_change_eV": -0.03, "fermi_level_above_the_conduction_edge_eV": 0.308, "optical_mass_in_electron_masses": 0.364, "unscreened_plasma_energy_eV": 2.08}, "undoped_with_rigid_bands": {"fermi_level_above_the_conduction_edge_eV": 0.307, "optical_mass_in_electron_masses": 0.366, "unscreened_plasma_energy_eV": 2.07, "states_at_the_fermi_level_per_eV_cm3": 6.7e+21}}, "band_at_the_fermi_surface": {"slope_over_the_undoped_band's": 0.99, "at_each_pair_of_k_points": [0.98, 0.99, 1.0, 1.0], "with_only_the_seven_nearest_put_down_to_the_array": 0.99, "with_the_array's_own_slowing": 0.98, "weight_kept_percent": 96, "on_the_dopant_percent": 7.1, "mostly_in_its_shell": "d", "on_the_replaced_atom_when_undoped_percent": 1.7}, "scattering_potential_for_electrons_eV_ang3": 28.0}, "r²SCAN, a meta-GGA": {"k_mesh": "6×6×6, shifted off Γ", "spin": "It was run without spin.", "outcome": "Each dopant gives 1 free electron to the host's conduction band, or 1.1×10²¹ cm⁻³.", "undoped_gap_eV": 1.364, "gap_change_eV": -0.041, "conduction_edge": {"shift_eV": -0.096, "weight_kept_percent": 99, "on_the_dopant_percent": 6.8, "split_between": [{"shift_eV": -0.111, "weight_percent": 81}, {"shift_eV": -0.029, "weight_percent": 18}]}, "valence_edge": {"shift_eV": -0.054, "weight_kept_percent": 100, "on_the_dopant_percent": 2.0}, "free_electrons": {"with_the_dopant": {"fermi_level_above_the_conduction_edge_eV": 0.294, "fermi_level_above_the_valence_edge_eV": 1.617, "optical_mass_in_electron_masses": 0.375, "unscreened_plasma_energy_eV": 2.05}, "undoped_in_a_uniform_background": {"gap_change_eV": -0.01, "fermi_level_above_the_conduction_edge_eV": 0.301, "optical_mass_in_electron_masses": 0.37, "unscreened_plasma_energy_eV": 2.06}, "undoped_with_rigid_bands": {"fermi_level_above_the_conduction_edge_eV": 0.301, "optical_mass_in_electron_masses": 0.37, "unscreened_plasma_energy_eV": 2.06, "states_at_the_fermi_level_per_eV_cm3": 6.7e+21}, "rigid_bands'_change_with_spin_orbit_coupling": {"fermi_level's_depth_eV": 0.0, "optical_mass_percent": 0}}, "band_at_the_fermi_surface": {"slope_over_the_undoped_band's": 0.99, "at_each_pair_of_k_points": [0.98, 0.98, 0.99, 0.99], "with_only_the_seven_nearest_put_down_to_the_array": 0.99, "with_the_array's_own_slowing": 0.99, "weight_kept_percent": 96, "on_the_dopant_percent": 7.2, "mostly_in_its_shell": "d", "on_the_replaced_atom_when_undoped_percent": 1.7}, "scattering_potential_for_electrons_eV_ang3": 27.0}, "TASK, a meta-GGA made for band gaps": {"k_mesh": "6×6×6, shifted off Γ", "spin": "It was run without spin.", "outcome": "Each dopant gives 1 free electron to the host's conduction band, or 1.1×10²¹ cm⁻³.", "undoped_gap_eV": 1.574, "gap_change_eV": -0.053, "conduction_edge": {"shift_eV": -0.108, "weight_kept_percent": 99, "on_the_dopant_percent": 6.6, "split_between": [{"shift_eV": -0.125, "weight_percent": 76}, {"shift_eV": -0.05, "weight_percent": 23}]}, "valence_edge": {"shift_eV": -0.055, "weight_kept_percent": 100, "on_the_dopant_percent": 2.1}, "free_electrons": {"with_the_dopant": {"fermi_level_above_the_conduction_edge_eV": 0.306, "fermi_level_above_the_valence_edge_eV": 1.827, "optical_mass_in_electron_masses": 0.349, "unscreened_plasma_energy_eV": 2.12}, "undoped_in_a_uniform_background": {"gap_change_eV": -0.02, "fermi_level_above_the_conduction_edge_eV": 0.313, "optical_mass_in_electron_masses": 0.345, "unscreened_plasma_energy_eV": 2.14}, "undoped_with_rigid_bands": {"fermi_level_above_the_conduction_edge_eV": 0.313, "optical_mass_in_electron_masses": 0.345, "unscreened_plasma_energy_eV": 2.14, "states_at_the_fermi_level_per_eV_cm3": 6.2e+21}}, "band_at_the_fermi_surface": {"slope_over_the_undoped_band's": 0.99, "at_each_pair_of_k_points": [0.98, 0.99, 0.99, 0.99], "with_only_the_seven_nearest_put_down_to_the_array": 0.99, "with_the_array's_own_slowing": 0.99, "weight_kept_percent": 96, "on_the_dopant_percent": 7.2, "mostly_in_its_shell": "d", "on_the_replaced_atom_when_undoped_percent": 1.8}, "scattering_potential_for_electrons_eV_ang3": 27.0}, "LAK, a meta-GGA made for gaps and bonding": {"k_mesh": "6×6×6, shifted off Γ", "spin": "It was run without spin.", "outcome": "Each dopant gives 1 free electron to the host's conduction band, or 1.1×10²¹ cm⁻³.", "undoped_gap_eV": 1.714, "gap_change_eV": -0.048, "conduction_edge": {"shift_eV": -0.102, "weight_kept_percent": 99, "on_the_dopant_percent": 7.3, "split_between": [{"shift_eV": -0.123, "weight_percent": 74}, {"shift_eV": -0.041, "weight_percent": 25}]}, "valence_edge": {"shift_eV": -0.054, "weight_kept_percent": 100, "on_the_dopant_percent": 2.0}, "free_electrons": {"with_the_dopant": {"fermi_level_above_the_conduction_edge_eV": 0.284, "fermi_level_above_the_valence_edge_eV": 1.949, "optical_mass_in_electron_masses": 0.381, "unscreened_plasma_energy_eV": 2.03}, "undoped_in_a_uniform_background": {"gap_change_eV": -0.009, "fermi_level_above_the_conduction_edge_eV": 0.292, "optical_mass_in_electron_masses": 0.375, "unscreened_plasma_energy_eV": 2.05}, "undoped_with_rigid_bands": {"fermi_level_above_the_conduction_edge_eV": 0.292, "optical_mass_in_electron_masses": 0.374, "unscreened_plasma_energy_eV": 2.05, "states_at_the_fermi_level_per_eV_cm3": 6.6e+21}}, "band_at_the_fermi_surface": {"slope_over_the_undoped_band's": 0.98, "at_each_pair_of_k_points": [0.97, 0.98, 0.99, 0.99], "with_only_the_seven_nearest_put_down_to_the_array": 0.98, "with_the_array's_own_slowing": 0.99, "weight_kept_percent": 95, "on_the_dopant_percent": 8.2, "mostly_in_its_shell": "d", "on_the_replaced_atom_when_undoped_percent": 1.8}, "scattering_potential_for_electrons_eV_ang3": 31.0}, "agreement": "The methods agree on the number of free carriers. At the undoped lattice the gap narrows in HSE06, r²SCAN, TASK and LAK. Against the rigid bands', the optical mass changes by no more than 8% in HSE06, r²SCAN, TASK and LAK."}, "run_times": ["PBEsol relaxation of a doped cell in VASP, 6 runs (64 atoms): 193 to 363 s each on 8 vCPUs (AMD EPYC).", "r²SCAN relaxation of a doped cell in VASP (64 atoms): 207 s on 16 vCPUs (Intel Xeon).", "r²SCAN relaxation of a doped cell in VASP (64 atoms): 541 s on 32 vCPUs (AMD EPYC).", "r²SCAN bands of the doped cell in VASP (64 atoms): 252 s on 16 vCPUs (AMD EPYC).", "r²SCAN stress of the doped cell in VASP (64 atoms): 523 s on 8 vCPUs (AMD EPYC).", "r²SCAN stress of the undoped cell in VASP (64 atoms): 538 s on 8 vCPUs (AMD EPYC).", "r²SCAN bands of the undoped cell in VASP (64 atoms): 263 s on 16 vCPUs (AMD EPYC).", "r²SCAN bands of the undoped cell with carriers in a uniform background in VASP (64 atoms): 255 s on 16 vCPUs (AMD EPYC).", "TASK bands of the doped cell in VASP (64 atoms): 301 s on 16 vCPUs (AMD EPYC).", "TASK bands of the undoped cell in VASP (64 atoms): 239 s on 16 vCPUs (AMD EPYC).", "TASK bands of the undoped cell with carriers in a uniform background in VASP (64 atoms): 346 s on 16 vCPUs (AMD EPYC).", "LAK bands of the doped cell in VASP (64 atoms): 586 s on 16 vCPUs (AMD EPYC).", "LAK bands of the undoped cell in VASP (64 atoms): 350 s on 16 vCPUs (AMD EPYC).", "LAK bands of the undoped cell with carriers in a uniform background in VASP (64 atoms): 247 s on 16 vCPUs (AMD EPYC).", "HSE06 bands of the doped cell in VASP (64 atoms): 617 s on 32 vCPUs (Intel Xeon).", "HSE06 bands of the undoped cell in VASP (64 atoms): 746 s on 32 vCPUs (Intel Xeon).", "HSE06 bands of the undoped cell with carriers in a uniform background in VASP (64 atoms): 740 s on 32 vCPUs (AMD EPYC)."]}